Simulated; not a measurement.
{"property": "how strain changes a hop's barrier", "host": "polar Hf0.5Zr0.5O2 with its cations ordered", "formula": "HfZrO4", "defect": "an interstitial F", "symbol": "F_i", "method": "Plane-wave PAW DFT, in a supercell of 144 sites with one k-point away from Γ, Gaussian smearing of 0.01 eV and no symmetry, at 0 K and without vibrations, dispersion or spin–orbit coupling. The starts are the lowest form and the highest saddle of the lowest path for long-range travel that a search with elastic bands had found in r²SCAN, without strain and with an older build. r²SCAN relaxed the atoms to 0.005 eV/Å without strain, and to 0.01 at each strain of the series. The saddle, to twice those forces, came from a minimum-mode search that tested its curvature and order once but not its ends, and was mostly followed by relaxations across that mode and our own Newton steps along it. HSE06 and PBEsol each moved the atoms again, without strain. Each method has its own lattice and elastic constants, and its cutoff's middle is 570 eV in r²SCAN, 510 eV in HSE06 and 510 eV in PBEsol. Each relaxed cell was searched for lower electronic states. A strained one starts from the unstrained structure and magnetic order, so another form may come lower under strain. Dipoles come from the stress less the perfect supercell's, averaged over the defect's own symmetry. Charged formation energies have Kumagai and Oba's correction, with r²SCAN's static permittivity and its slope in the strain. Their dipoles take the band edge's own slope, in place of the program's estimated offset. A barrier is a plain difference of energies.", "known_error": "This kind missed its check against measurements. The main methods missed five measured migration volumes, all small, by 93% of their mean size on average. Only one was in a host with a gap, germanium, where r²SCAN has the right sign but over twice the size. No saddle's anisotropy was checked. A migration volume can depend on the supercell's size, mostly in oxides and Ge. In r²SCAN a larger supercell changed 13 of 77 migration volumes by over 10% and 0.5 Å³, with a median of 19% among those. Ten of them were among the 32 in oxides, and two among the five in Ge.", "definitions": "Strain and stress are positive in tension. The conventional cell's a lies along x and its b in the plane of x and y, and tensors are listed as xx, yy, zz, yz, xz and xy. The elastic dipole is minus the formation energy's slope in the strain, with the atoms' chemical potentials fixed. The relaxation volume is that energy's slope in the pressure, where 1 Å³ is 6.24 meV/GPa. It's the crystal's change of volume at a fixed number of sites. An atom's listed neighbours are only its nearest, and may leave out bonds that are over about a tenth longer. A charged defect's values depend on where its electrons go, and have the Fermi level tied to the valence band's top unless they name the conduction band. Where a strain splits either edge, dipoles and slopes take its mean. The barrier is the saddle's energy over the lowest form's, which needn't lie beside it, and leaves out the defect's formation. The migration dipole is the saddle's less the mean over the lowest form's orientations, and a positive migration volume means that pressure raises the barrier. Under biaxial strain the crystal is a film on the named plane with a free face, and under uniaxial stress a bar along the named direction with free sides, both by linear elasticity.", "notes": ["Another form lay within 0.15 eV of the lowest, and could fall below it under strain.", "Another path's top lay within 0.15 eV of this saddle, and could come lower under strain.", "This charge needn't be the stable one at a given Fermi level.", "Without strain, one such path runs only along one line, or any equivalent one, and the search found none as low that spreads further."], "host_crystal": {"space_group": "Pc", "a_b_c_Å": {"r²SCAN": [5.265, 5.051, 5.078], "HSE06": [5.256, 5.046, 5.072], "PBEsol": [5.242, 5.034, 5.056]}, "β_in_r²SCAN_degrees": 90.2, "volume_per_atom_Å3": {"r²SCAN": 11.25, "HSE06": 11.21, "PBEsol": 11.12}, "bulk_modulus_GPa": {"r²SCAN": 214, "HSE06": 215, "PBEsol": 215}, "elastic_constants_in_r²SCAN_GPa": {"C11": 374, "C12": 143, "C13": 108, "C15": -1, "C22": 404, "C23": 130, "C25": 3, "C33": 395, "C35": 2, "C44": 92, "C46": -2, "C55": 89, "C66": 130}, "band_gap_eV": {"r²SCAN": 4.47, "HSE06": 5.63, "PBEsol": 3.93}, "gap_under_pressure_meV_per_GPa": {"r²SCAN": 13.0, "HSE06": 10.9, "PBEsol": 14.0}}, "lowest_form": {"charge": -1, "net_spin_μB": 0, "structure_in_r²SCAN": {"point_group_within_0.1_Å": "1", "in_words": "One F lies between the sites, with 1 Hf at 2.17 Å, 5 O at 2.23 to 2.41 Å and 2 Zr at 2.29 Å. One O has 1 Zr at 2.09 Å, 1 Hf at 2.09 Å, 1 F at 2.23 Å, 1 Hf at 2.27 Å, 3 O at 2.39 to 2.50 Å and 1 Zr at 2.53 Å, and lies 0.87 Å from a site of O, which in the perfect crystal has 3 neighbours at a mean 2.11 Å.", "nearest_atoms_Å": ["O 0.38 -0.56 -0.89", "F -0.38 0.56 0.89", "Zr -0.71 -1.67 0.50", "Hf -0.39 0.91 -2.16", "Hf -0.43 0.95 3.02", "Hf 2.07 -1.64 -1.95", "Zr 1.85 0.94 0.55", "O -1.30 -0.86 2.52", "O 0.69 2.45 1.81", "O -2.08 1.99 1.78", "O 1.32 -0.08 -3.04", "O 1.39 -0.03 2.41", "O 0.90 -2.94 -0.78", "O 2.76 -0.75 -0.13"]}, "Bader_charges_and_volumes_in_r²SCAN": "F -0.80 e and 8.9 Å³; O -1.33 e and 10.9 Å³; the perfect host's Hf +2.73 e and 9.8 Å³; the perfect host's O -1.36 e and 12.0 Å³; the perfect host's Zr +2.70 e and 9.9 Å³", "elastic_dipole_eV": {"r²SCAN": [2.5, 8.3, 13.5, -2.4, 1.3, -0.1], "HSE06": [2.6, 8.5, 13.1, -2.4, 1.4, 0.1], "PBEsol": [2.1, 7.7, 12.9, -2.6, 1.3, -0.4]}, "relaxation_volume_Å3": {"r²SCAN": 6.0, "HSE06": 5.8, "PBEsol": 5.8}, "relaxation_volume_with_the_Fermi_level_at_the_conduction_band_Å3": {"r²SCAN": 3.9, "HSE06": 4.1, "PBEsol": 3.5}}, "saddle": {"charge": -1, "net_spin_μB": 0, "structure_in_r²SCAN": {"point_group_within_0.1_Å": "1", "in_words": "One F lies between the sites, with 2 Hf at 2.08 to 2.19 Å, 3 O at 2.27 to 2.31 Å, 1 Zr at 2.30 Å and 1 O at 2.49 Å. One O lies between the sites, with 2 Zr at 2.05 to 2.10 Å, 1 Hf at 2.23 Å, 1 F at 2.30 Å and 2 O at 2.42 to 2.46 Å. A site of O, which in the perfect crystal has 3 neighbours at a mean 2.11 Å, is empty, with 2 Zr at 2.07 to 2.15 Å and 1 Hf at 2.28 Å from its middle. The host's other largest moves are O by 0.78 Å, O by 0.40 Å and O by 0.35 Å.", "nearest_atoms_Å": ["O -0.41 -0.22 1.03", "F 0.59 0.17 -1.00", "Zr -1.05 1.72 0.83", "Hf -0.79 -1.07 -1.92", "Zr 1.55 -0.91 0.79", "Hf 1.88 1.74 -1.83", "Hf -0.65 -0.89 3.15", "O 0.96 0.50 -3.21", "O 2.46 0.83 0.19", "O -1.58 0.90 2.83", "O 1.24 -0.05 2.84", "O 0.48 -2.29 -0.59"]}, "Bader_charges_and_volumes_in_r²SCAN": "F -0.80 e and 9.8 Å³; O -1.30 e and 11.1 Å³", "elastic_dipole_eV": {"r²SCAN": [0.9, 4.7, 17.6, 8.2, -1.0, 3.5], "HSE06": [1.0, 5.2, 17.8, 8.6, -1.0, 3.5], "PBEsol": [1.3, 4.5, 16.5, 8.2, -0.9, 3.3]}, "relaxation_volume_Å3": {"r²SCAN": 5.9, "HSE06": 5.9, "PBEsol": 5.8}, "relaxation_volume_with_the_Fermi_level_at_the_conduction_band_Å3": {"r²SCAN": 3.8, "HSE06": 4.2, "PBEsol": 3.6}}, "hop": {"largest_moves_between_its_ends": "F by (-1.8, 1.3, 0.5) Å and O by (-0.1, -0.3, 1.0) Å", "barrier_eV": {"r²SCAN": 0.85, "HSE06": 0.87, "PBEsol": 0.78}, "migration_dipole_eV": {"r²SCAN": [-1.5, -3.6, 4.2, 8.2, -2.3, 3.5], "HSE06": [-1.5, -3.4, 4.7, 8.6, -2.5, 3.5], "PBEsol": [-0.8, -3.2, 3.6, 8.2, -2.2, 3.3]}, "migration_volume_Å3": {"r²SCAN": -0.1, "HSE06": 0.1, "PBEsol": 0.1}, "slopes_of_the_barrier": {"meV_per_%_of_biaxial_strain": {"(0 0 1)": {"r²SCAN": 76, "HSE06": 76, "PBEsol": 64}}, "meV_per_%_of_strain_under_uniaxial_stress": {"[1 0 0]": {"r²SCAN": 13, "HSE06": 14, "PBEsol": 5}}}, "classical_rates_with_an_assumed_prefactor_of_1e13_per_s": {"at_400_°C": {"log10_of_hops_per_s": {"r²SCAN": 6.7, "HSE06": 6.5, "PBEsol": 7.2}, "factor_at_1_GPa_of_pressure": {"r²SCAN": 1.0, "HSE06": 0.99, "PBEsol": 0.99}, "range_of_the_methods_in_decades": 0.7}}}, "agreement_of_the_methods": "Each of the defect's volumes and slopes has 3 methods. Of the 6 that aren't close to zero, they agree on every sign, and their range is a median 13% of the largest size.", "series_in_r²SCAN": {"hydrostatic_pressure": {"volume_change_%": [-1.5, 0.0, 1.5], "pressure_GPa": [3.35, 0.0, -3.07], "lowest_form": {"mean_distance_from_F_to_its_1_nearest_Hf_Å": [2.154, 2.165, 2.18]}, "saddle": {"mean_distance_from_F_to_its_2_nearest_Hf_Å": [2.13, 2.137, 2.142]}, "barrier_eV": [0.842, 0.847, 0.847]}, "biaxial_strain_on_(0 0 1)": {"strain_%": [-2.0, -1.0, 0.0, 1.0, 2.0], "stress_GPa": [-10.07, -4.84, 0.0, 4.34, 8.03], "volume_change_per_unit_strain": 1.4, "lowest_form": {"mean_distance_from_F_to_its_1_nearest_Hf_Å": [2.184, 2.174, 2.165, 2.16, 2.158]}, "saddle": {"mean_distance_from_F_to_its_2_nearest_Hf_Å": [2.13, 2.126, 2.137, 2.149, 2.163]}, "barrier_eV": [0.673, 0.769, 0.847, 0.926, 1.019]}, "uniaxial_stress_along_[1 0 0]": {"strain_%": [-1.0, 0.0, 1.0], "stress_GPa": [-3.23, 0.0, 3.01], "volume_change_per_unit_strain": 0.53, "lowest_form": {"mean_distance_from_F_to_its_1_nearest_Hf_Å": [2.169, 2.165, 2.163]}, "saddle": {"mean_distance_from_F_to_its_2_nearest_Hf_Å": [2.133, 2.137, 2.14]}, "barrier_eV": [0.836, 0.847, 0.863]}}, "run_times": ["r²SCAN relaxation and search for lower states of the perfect supercell, in the DFT code (144 atoms): 185 s on 8 vCPUs (AMD EPYC).", "r²SCAN relaxation and search for lower states, in the DFT code (145 atoms): 205 s on 8 vCPUs (AMD EPYC).", "r²SCAN relaxations and searches for lower states under strain of the perfect supercell, in the DFT code, 3 runs (144 atoms): 378 to 863 s each on 8 vCPUs (AMD EPYC).", "r²SCAN relaxations and searches for lower states under strain, in the DFT code (145 atoms): 1,513 s on 8 vCPUs (AMD EPYC).", "r²SCAN saddle search and search for lower states, in the DFT code (145 atoms): 648 s on 8 vCPUs (AMD EPYC).", "r²SCAN saddle searches and searches for lower states under strain, in the DFT code (145 atoms): 2,485 s on 8 vCPUs (AMD EPYC).", "HSE06 relaxation and search for lower states of the perfect supercell, in the DFT code (144 atoms): 38 s on one H100.", "HSE06 relaxation and search for lower states, in the DFT code (145 atoms): 39 s on one H200.", "HSE06 saddle search and search for lower states, in the DFT code (145 atoms): 44 s on one H200.", "PBEsol relaxation and search for lower states of the perfect supercell, in the DFT code (144 atoms): 92 s on 8 vCPUs (AMD EPYC).", "PBEsol relaxation and search for lower states, in the DFT code (145 atoms): 103 s on 8 vCPUs (AMD EPYC).", "PBEsol saddle search and search for lower states, in the DFT code (145 atoms): 95 s on 8 vCPUs (AMD EPYC)."]}